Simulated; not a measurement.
{"material": "CdI₂ on BiBrTe", "family": "stacked monolayers of unlike semiconductors", "design": {"first": "BiBrTe", "second": "CdI2"}, "what": "The band offsets of one monolayer on another. The barrier for an electron is the second sheet's conduction edge less the first's, and for a hole the first's valence edge less the second's. Where a sheet's two faces are of different elements, the one named last faces the other sheet. A polar sheet's free structure may be given either way up. No sheet's stability was tested. Structures are Cartesian, in Å.", "method": "The programs are VASP 6.6.1 (our patched build r9) and our DFT code, both without spin polarisation. Each free sheet is relaxed in r²SCAN+rVV10 in VASP, within its structure type, after a rough relaxation in PBEsol. Its band edges against the vacuum are from HSE06 in VASP, plus a shift by spin–orbit coupling. Its r²SCAN edges, which are given for comparison, are also VASP's, without the coupling. For BiBrTe, the spin–orbit shift is the difference between HSE06's bands with and without the coupling, in our DFT code. That sheet's bands are then interpolated onto a finer k-mesh, with the help of r²SCAN's bands with the coupling, also from our DFT code. The rise in the vacuum level across BiBrTe is from HSE06 in VASP, plus what the coupling adds to it in our DFT code's HSE06. For CdI₂, the spin–orbit shift is from r²SCAN in VASP. A slightly strained common cell gives the spacing, the binding and the dipole that joining makes, which is added to the offsets. The stack is relaxed in r²SCAN+rVV10 in VASP, with no dipole correction. Its binding and dipole are from single points in r²SCAN+rVV10 in our DFT code, with a dipole correction and without spin–orbit coupling. The common cell stands for a twisted or incommensurate stack, on which the spacing and binding depend. The sheets' mixing of states and screening of each other are left out, as are excitons, and an alloy is one ordered cell. The check against measurements used only VASP, with spin–orbit shifts from r²SCAN, so the steps in our DFT code are untested against measurement.", "check_against_measurements": {"summary": "No barrier for electrons was scored against a measurement in this family. Five between dichalcogenides of Mo, W or Pt were missed by 0.07 eV on average (Baranowski 2017, Li 2021, Catanzaro 2023, Zhao 2024, Zhang 2025). The one that was found for another sheet, from MoS₂ into BN, is converted from two measurements for holes that disagree (Xing 2020, Huberich 2026), and the calculation is 1.3 eV under their mean. The barrier for holes failed its check, mostly through doubtful measurements that it missed by up to 2.8 eV, as from WSe₂ into SnS₂ (Zribi 2019). It was 0.4 to 0.5 eV too small into BN from three dichalcogenides (Ulstrup 2019, Sushko 2020, Magorrian 2022), and 0.4 too large from MoSe₂ into PbI₂ (Xiao 2020). From WS₂ into GaS it is 0.97 eV, against 0.58 for stoichiometric GaS and 0.92 for a sulphur-poor film (Lu 2021). The least change below is a guess from those misses. No binding energy was checked.", "properties": {"barrier for electrons": {"bar": "unchecked", "least_change_taken_as_resolved": "0.6 eV"}}, "failed": {"barrier for holes": "an error in a change of 1.12 eV, against a bar of 0.35 and 1.07 for predicting no change, mostly through three doubtful measurements among nine"}}, "first": {"name": "BiBrTe", "formula": "BiTeBr", "structure_type": "octahedra, like CdI₂", "edges_against_the_facing_vacuum_eV": {"r2SCAN": {"valence": -5.971, "conduction": -3.974}, "HSE06": {"valence": -6.179, "conduction": -3.907}, "HSE06_with_spin_orbit_shift": {"valence": -5.849, "conduction": -4.624}}, "edges_in_this_cell's_zone": ["0.24 Å⁻¹ from Γ", "Γ"], "gap_eV": 1.226, "least_direct_gap_eV": 1.325, "vacuum_rise_from_far_to_facing_side_eV": -1.069, "before_relaxing": {"symbols": ["Br", "Bi", "Te"], "cell": [[4.0326, 0.0, 0.0], [-2.0163, 3.492334, 0.0], [0.0, 0.0, 17.483081]], "positions": [[0.0, 2.328223, 7.0], [0.0, 0.0, 8.591157], [2.0163, 1.164111, 10.483081]]}, "relaxed": {"symbols": ["Br", "Bi", "Te"], "cell": [[4.280194, 0.0, 0.0], [-2.140097, 3.706757, 0.0], [0.0, 0.0, 17.579722]], "positions": [[-0.0, 2.471171, 7.0], [-0.0, 0.0, 8.828595], [2.140097, 1.235586, 10.579722]]}}, "second": {"name": "CdI2", "formula": "CdI2", "structure_type": "octahedra, like CdI₂", "edges_against_the_facing_vacuum_eV": {"r2SCAN": {"valence": -6.634, "conduction": -3.728}, "HSE06": {"valence": -6.962, "conduction": -3.538}, "HSE06_with_spin_orbit_shift": {"valence": -6.631, "conduction": -3.515}}, "edges_in_this_cell's_zone": ["Γ", "M"], "gap_eV": 3.116, "least_direct_gap_eV": 3.469, "vacuum_rise_from_far_to_facing_side_eV": 0.0, "before_relaxing": {"symbols": ["I", "Cd", "I"], "cell": [[4.0469, 0.0, 0.0], [-2.02345, 3.504718, 0.0], [0.0, 0.0, 17.193598]], "positions": [[0.0, 2.336479, 7.0], [0.0, 0.0, 8.596799], [2.02345, 1.168239, 10.193598]]}, "relaxed": {"symbols": ["I", "Cd", "I"], "cell": [[4.252142, 0.0, 0.0], [-2.126071, 3.682463, 0.0], [0.0, 0.0, 17.452875]], "positions": [[-0.0, 2.454975, 7.0], [-0.0, 0.0, 8.726437], [2.126071, 1.227488, 10.452875]]}}, "alignment": "type I, with both carriers lowest in BiBrTe", "barriers_from_first_into_second_eV": {"electron": 1.057, "hole": 0.833}, "stack": {"principal_strains": [[-0.0033, -0.0033], [0.0033, 0.0033]], "spacing_A": 3.786, "rigid_binding_meV_per_A2": 10.15, "rise_of_second_sheet_by_the_dipole_eV": -0.052, "before_relaxing": {"symbols": ["Br", "Bi", "Te", "Br", "Bi", "Te", "Br", "Bi", "Te", "Br", "Bi", "Te", "Br", "Bi", "Te", "Br", "Bi", "Te", "Br", "Bi", "Te", "I", "Cd", "I", "I", "Cd", "I", "I", "Cd", "I", "I", "Cd", "I", "I", "Cd", "I", "I", "Cd", "I", "I", "Cd", "I"], "cell": [[11.287281, 0.0, 0.0], [5.64364, 9.775072, 0.0], [0.0, 0.0, 24.659597]], "positions": [[11.28728, 6.516715, 7.0], [9.674812, 8.378633, 8.828595], [8.868578, 6.051235, 10.579722], [4.031171, 5.120276, 7.0], [13.705984, 6.982194, 8.828595], [12.899749, 4.654796, 10.579722], [8.062343, 3.723837, 7.0], [6.449875, 5.585755, 8.828595], [5.64364, 3.258357, 10.579722], [12.093515, 2.327398, 7.0], [10.481046, 4.189317, 8.828595], [9.674812, 1.861918, 10.579722], [4.837406, 0.930959, 7.0], [3.224937, 2.792878, 8.828595], [2.418703, 0.465479, 10.579722], [14.512218, 9.309593, 7.0], [7.256109, 1.396439, 8.828595], [12.093515, 8.844112, 10.579722], [7.256109, 7.913154, 7.0], [0.0, 0.0, 8.828595], [4.837406, 7.447674, 10.579722], [11.597281, 6.686715, 17.659597], [13.209749, 8.548633, 15.93316], [10.791046, 9.014112, 14.206722], [10.791047, 2.497398, 17.659597], [12.403515, 4.359317, 15.93316], [9.984812, 4.824796, 14.206722], [7.566109, 5.290276, 17.659597], [9.178577, 7.152194, 15.93316], [6.759874, 7.617674, 14.206722], [6.759875, 1.100959, 17.659597], [8.372343, 2.962878, 15.93316], [5.95364, 3.428357, 14.206722], [3.534937, 3.893837, 17.659597], [5.147406, 5.755755, 15.93316], [14.015983, 6.221235, 14.206722], [8.372343, 9.479593, 17.659597], [4.341172, 1.566439, 15.93316], [1.922468, 2.031918, 14.206722], [15.628452, 8.083154, 17.659597], [0.31, 0.17, 15.93316], [9.178578, 0.635479, 14.206722]]}, "relaxed": {"symbols": ["Br", "Bi", "Te", "Br", "Bi", "Te", "Br", "Bi", "Te", "Br", "Bi", "Te", "Br", "Bi", "Te", "Br", "Bi", "Te", "Br", "Bi", "Te", "I", "Cd", "I", "I", "Cd", "I", "I", "Cd", "I", "I", "Cd", "I", "I", "Cd", "I", "I", "Cd", "I", "I", "Cd", "I"], "cell": [[11.287281, 0.0, 0.0], [5.64364, 9.775072, 0.0], [0.0, 0.0, 24.825715]], "positions": [[11.287989, 6.517829, 7.0], [9.673591, 8.377383, 8.838572], [8.864915, 6.055048, 10.601361], [4.031259, 5.118656, 7.001291], [13.705907, 6.982382, 8.839492], [12.896988, 4.652019, 10.605195], [8.061751, 3.725059, 7.001732], [6.450067, 5.588361, 8.835178], [5.638874, 3.255661, 10.574873], [12.091304, 2.326768, 7.001625], [10.482735, 4.189431, 8.838853], [9.67837, 1.87171, 10.595509], [4.837792, 0.930473, 7.002028], [3.222579, 2.79307, 8.834906], [2.422123, 0.458736, 10.601575], [14.513442, 9.309241, 7.002192], [7.257471, 1.394821, 8.831796], [12.102784, 8.842585, 10.595209], [7.256445, 7.913691, 7.002956], [0.0007, -0.000348, 8.840819], [4.832739, 7.447754, 10.604719], [11.597812, 6.687072, 17.822726], [13.211443, 8.549042, 16.107582], [10.778377, 9.016356, 14.385298], [10.790105, 2.496068, 17.824302], [12.403508, 4.360075, 16.10581], [9.991189, 4.817632, 14.376729], [7.567755, 5.292532, 17.82531], [9.176844, 7.152318, 16.108456], [6.765835, 7.618992, 14.37238], [6.759826, 1.099909, 17.825715], [8.374241, 2.962191, 16.110858], [5.960495, 3.432011, 14.410412], [3.533941, 3.89394, 17.824751], [5.146534, 5.757564, 16.110733], [14.018094, 6.225461, 14.373093], [8.370585, 9.480507, 17.82526], [4.3395, 1.565271, 16.111299], [1.919196, 2.040165, 14.377702], [15.63037, 8.082308, 17.825227], [0.309644, 0.168831, 16.110217], [9.173298, 0.622863, 14.384347]]}}, "run_times": ["HSE06 bands of a free sheet in our DFT code, on 12×12 k-points (3 atoms): 24 s on 16 vCPUs (Intel Xeon).", "HSE06 bands of a free sheet with spin–orbit coupling in our DFT code, on 12×12 k-points (3 atoms): 322 s on 16 vCPUs (AMD EPYC).", "r²SCAN bands of a free sheet with spin–orbit coupling in our DFT code, on 24×24 k-points (3 atoms): 55 s on 16 vCPUs (Intel Xeon).", "single point in r²SCAN+rVV10, in our DFT code, 3 runs (21 to 42 atoms): 14 to 26 s each on 8 vCPUs (AMD EPYC)."]}